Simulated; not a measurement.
{"formula": "BaMg4AgZn2", "space_group": "R-3m", "property": "orbital make-up of the electronic states", "method": {"name": "r²SCAN, with Löwdin's projections of the states", "program": "our DFT code", "known_error": "In our tests on 61 crystals, our DFT code and VASP agreed within 0.05 eV on a centre and 1 point on a share nine times in ten, but another choice of orbitals often changes a share by 10 to 60% of itself, and typically moves a centre by 0.1 eV, or by 0.3 for an early metal's d and 0.7 for a metal's p."}, "notes": ["Our DFT code projects the states on free atoms' orbitals, made orthogonal by Löwdin's method, and our own script averages over energy, so counts and shares are approximate.", "A shell's centre is the mean energy of the middle 80% of its filled states, over all its element's atoms, and its marks are the means around their 10% and 90% points. Its count includes its share of the bonds, so a formally empty shell has one too.", "In our tests against measurement (in arXiv:1505.05245 and arXiv:2007.11150), r²SCAN put the d states of Zn and Cd 1.6 to 3.2 eV too high.", "Energies are from the Fermi level, and states are counted down to −12 eV, or −17 for Ba 5p and Zn 3d. A shell may have gaps between its marks, so its centre is a mean and needn't be a level. Weight in a distant band can pull a mark far out, and the centre too.", "Densities of states are of both spins, and are converged to about 5%, except beside narrow peaks and in dips. Those at the Fermi level are averaged over about 0.1 eV, so beside a steep edge they take in its tail.", "The empty d shell of Ba is projected on for the shares, and not for the counts.", "The d shell of Ba is wide enough to take in part of the neighbours' states, so its weight at the Fermi level can be too high.", "These states are calculated without spin–orbit coupling, which would split Ba 5p."], "caution": "Some of these results are doubtful; see the notes after them.", "values": {"filled_shells": {"Ba 5p": {"electrons_per_atom": 6.0, "centre_eV": -14.11, "lower_mark_eV": -14.2, "upper_mark_eV": -14.0}, "Ag 4d": {"electrons_per_atom": 9.9, "centre_eV": -5.53, "lower_mark_eV": -5.9, "upper_mark_eV": -4.9}, "Zn 3d": {"electrons_per_atom": 10.0, "centre_eV": -7.31, "lower_mark_eV": -7.4, "upper_mark_eV": -7.2}}, "states_at_the_fermi_level_per_eV_per_atom": 0.43, "mean_states_per_eV_per_atom_in_ranges_from_the_fermi_level": {"−1.5 to 0 eV": 0.44, "−0.3 to 0 eV": 0.46, "0 to 0.3 eV": 0.41, "0 to 1.5 eV": 0.41}, "shares_at_the_fermi_level_percent": {"Ba 5d": 38, "Ag 4d": 1, "the rest": 61}, "states_at_the_fermi_level_per_eV_per_atom_of_its_element": {"Ba 5d": 1.31, "Ag 4d": 0.02, "Zn 3d": 0.004}}, "structure": {"cell": {"a": 4.671, "c": 30.838}, "sites": [["Ba", "3a", 0, 0, 0], ["Mg", "6c", 0, 0, 0.1367], ["Mg", "6c", 0, 0, 0.4134], ["Ag", "3b", 0, 0, 0.5], ["Zn", "6c", 0, 0, 0.2392]], "relaxed_in": "r²SCAN", "starting_structure": "a calculated one from the Alexandria database"}, "ground_state": {"method": "r²SCAN", "program": "our DFT code", "energy_above_hull_meV_per_atom": 93, "magnetic_order": "none"}, "notes_on_the_results": {"notes": ["Within 1.5 eV of the Fermi level the density of states, per eV and atom and averaged over about 0.1 eV, is highest (0.59) at −0.35 eV. Within 1.5 eV of the Fermi level it is lowest (0.27) at −1.45 eV.", "The rest of the states lies in shells that aren't named, such as most elements' outer s, or in no orbital, as between the atoms. At the Fermi level it is so large that the named shells are a poor description. Most metals' empty p shells aren't projected on, so their neighbours' counts and shares take in part of that weight."]}, "run_times": {"this_property": ["Our DFT code, r²SCAN single point with density of states, 2 runs (8 atoms, 9×9×9 k-mesh, 16×16×16 k-mesh for the density of states): 26 to 30 s each on 16 vCPUs (AMD EPYC).", "Of these, the runs added for the analysis of the shells (methods run: r²SCAN) used 6.9 vCPU-minutes.", "Of these, the runs added for the analysis of the Fermi level (methods run: r²SCAN) used 8.0 vCPU-minutes.", "A calculation may also rest on runs that weren't added for it."]}}